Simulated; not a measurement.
{"property": "hyperfine couplings of a paramagnetic defect, as ESR and ENDOR would see them", "host": "wurtzite GaN", "formula": "GaN", "defect": "an interstitial Fe", "symbol": "Fe_i", "charge": 2, "spin_S": "2", "method": "Every coupling is calculated by DFT, and not measured, in the plane-wave PAW program VASP 6.6.1 (a patched build), with the tensors as in Szász, Hornos, Marsman and Gali (Phys. Rev. B 88, 075202). Each is under its method's name: the screened hybrid HSE06; DD-PBE0, an unscreened hybrid with a share of 1/ε∞ = 0.184 of exact exchange (with ε∞ from r²SCAN in our DFT code); the meta-GGA r²SCAN; or the GGA PBEsol. With less exact exchange a trapped carrier tends to spread further. The cell has 156 sites, on r²SCAN's lattice from our DFT code, with the Γ point alone, a cutoff of 405 eV and the PAW files Fe_pv, Ga_d_GW and N. The starting structure and the spin came from an earlier search over sites, shapes and spins, in r²SCAN and HSE06 in our DFT code. HSE06 relaxed it at that spin, aiming at forces under 0.05 eV/Å. Each method was then made self-consistent at that one structure and spin, from HSE06's orbitals. To show the one k-point's error, which is probably smaller in the hybrids, PBEsol was also run on a 2×2×2 Monkhorst–Pack mesh. The contact term includes VASP's perturbative term for the core's polarisation at Fe and N, which VASP finds with a GGA's potential in every method. It leaves out the frozen core's polarisation at Ga. No zero-field splitting is given, since this method can't give one for spins on heavier atoms or on separate anions. The calculation is scalar-relativistic, with no spin–orbit coupling, and so has no g shift and no orbital term. It has no vibrations either. Nuclear spins, moments and abundances are from EasySpin's table, after Stone (IAEA INDC(NDS)-0658 and 0650).", "lab_check": "For transition-metal guests' own nuclei, the method missed its check against 28 measured couplings: HSE06's median error in a coupling's size was 39%, with 8 within 30%. DD-PBE0's was 39%, r²SCAN's 51% and PBEsol's 48%. Even the 16 d³ and d⁵ ions of V to Fe, which have little orbital moment, were all too small in size in HSE06, by 30 to 57%. The 5 d⁷ and d⁸ ions of Co, Ni and Cu, whose orbital term is left out, were all too large, by 15 to 216%. For nuclei other than transition-metal guests' own, the method passed its check against 73 measured couplings of 45 centres: HSE06's median error in a coupling's size was 7%, with 65 within 30%. DD-PBE0's was 7%, r²SCAN's 10% and PBEsol's 19%. HSE06's median error in 16 measured quadrupole couplings' sizes was 8%, and 58 of 71 centres had the point group of their source's model. Signs weren't checked, and many of the measured values were read from abstracts or from others' tables. Another 8 measured centres have no finished calculation.", "known_error": "In tests in HSE06 on a few centres, the largest coupling of the atom with the most spin changed by up to 7% in a cell twice as large (5 centres, in SiC, AlN, Si₃N₄ and HfO₂), by up to 3% with a higher cutoff and finer grids (9 centres), and by under 1% when relaxed further (10). In the first two of those tests, weaker couplings changed by up to 11% and 6%. All of those were at the Γ point. For five more centres in smaller cells of InGaZnO₄, In₂O₃ and ZnO, three of them at a mean-value point, the higher cutoff and finer grids changed none by over 4%. In narrower gaps the spin reaches further, and the errors are larger: for Se⁺ in Si, in PBEsol, 512 sites on a mesh changed the nearest Si's coupling by about 20%, and a weaker one by over a factor of two. Each PAW file was tested on a few small radicals or free ions, against all-electron X2C in PySCF in the same functional, with the coupling's operator by our own code. Each isotope below has VASP's error in a for the worst test with s-like spin, and for the worst with pure p or d spin, whose a comes from polarisation alone, where there was such a test. Those errors are percentages of the all-electron HSE06 value, and a positive one lies on the side away from zero. With p or d spin, much of r²SCAN's and PBEsol's difference from HSE06 in a is this error in the core's treatment, so b and the atoms' spins compare the functionals more fairly. The field gradients weren't tested in that way. Quadrupole couplings of B, Zn, Ga, Ge and In may be somewhat off. Searching 47 defects again, with three times the random moves, found a state that was over 0.1 eV lower at 5 of their 154 stable charges (3%), all in oxides.", "definitions": "Couplings are for H = S·A·I, with the state's whole spin S, and include the sign of the isotope's magnetic moment. The isotropic part a is the contact term. The axial part b is half of the dipolar principal value of largest size, so an axial tensor has a + 2b along its axis and a − b across it. At g = 2, 28.0 MHz splits a line by 1 mT. Vzz is the electric field gradient's principal value of largest size, and η is |Vxx − Vyy|/|Vzz|. In the methods other than HSE06, b and Vzz are from the principal values whose axes lie nearest to HSE06's. An atom's spin is the net spin, in electrons, of all the space that is nearer to it than to any other atom, so a vacancy's is shared among its neighbours. The parts by angular momentum are those within its PAW sphere, which misses much of a diffuse orbital and can take in some of a neighbour's. Places are in Å from the defect's middle. They and the axes are in the Cartesian frame of the primitive cell below. A small v is a vacancy.", "notes": ["Spin lies in the d shell of Fe. Except in high-spin d⁵ and octahedral d³, the missing orbital term can change its couplings by up to a factor of three, or even their sign."], "structure_in_HSE06": {"in_words": "One Fe lies between the sites, with 5 N at 1.93 to 2.45 Å and 6 Ga at 2.31 to 2.60 Å.", "atoms_as_element_x_y_z_spin": ["Fe 0.00 0.00 0.00 3.42", "N -1.48 0.86 0.88 0.18", "N 0.10 -1.89 0.87 0.07", "N 1.68 0.86 0.87 0.07", "Ga -1.65 0.96 -1.30 -0.01", "Ga 0.10 -2.08 -1.19 0.00", "Ga 1.85 0.95 -1.19 0.00", "N -1.48 -0.97 -1.69 0.05", "N 0.11 1.77 -1.69 0.05", "Ga -1.60 -1.06 1.63 0.00", "Ga 0.12 1.92 1.64 0.00", "N 1.66 -0.96 -1.68 0.05", "Ga 1.77 -1.02 1.61 0.00"]}, "spin_on_all_atoms_by_element": {"HSE06": {"Fe": 3.42, "Ga": 0.04, "N": 0.54}, "DD-PBE0": {"Fe": 3.36, "Ga": 0.06, "N": 0.58}, "r²SCAN": {"Fe": 3.29, "Ga": 0.06, "N": 0.65}, "PBEsol": {"Fe": 3.12, "Ga": 0.11, "N": 0.77}, "PBEsol on the mesh": {"Fe": 3.12, "Ga": 0.11, "N": 0.77}}, "isotopes": {"⁵⁷Fe": {"I": "1/2", "γ/2π_MHz/T": 1.379, "natural_abundance_percent": 2.119, "tests_on_radicals": {"with pure d spin": {"all_electron_a_in_HSE06_MHz": -40.0, "VASP's_error_percent": {"HSE06": -3, "r²SCAN": 23, "PBEsol": 2}}}}, "⁶⁹Ga": {"I": "3/2", "γ/2π_MHz/T": 10.248, "Q_barn": 0.171, "natural_abundance_percent": 60.108, "tests_on_radicals": {"with s-like spin": {"all_electron_a_in_HSE06_MHz": 1783, "VASP's_error_percent": {"HSE06": -1, "r²SCAN": -3, "PBEsol": 0}}, "with pure p spin": {"all_electron_a_in_HSE06_MHz": -310, "VASP's_error_percent": {"HSE06": 22, "r²SCAN": 31, "PBEsol": 5}}, "VASP's_error_in_b_in_HSE06_percent": -2}}, "¹⁴N": {"I": "1", "γ/2π_MHz/T": 3.078, "Q_barn": 0.02044, "natural_abundance_percent": 99.632, "tests_on_radicals": {"with s-like spin": {"all_electron_a_in_HSE06_MHz": 127, "VASP's_error_percent": {"HSE06": 2, "r²SCAN": 13, "PBEsol": 5}}, "with pure p spin": {"all_electron_a_in_HSE06_MHz": 26.2, "VASP's_error_percent": {"HSE06": 6, "r²SCAN": 67, "PBEsol": 22}}, "VASP's_error_in_b_in_HSE06_percent": 3}}}, "about_the_shells": "No symmetry was imposed on the runs. The approximate point group has those of the crystal's operations that keep the nearby atoms within 0.07 Å (0.2 Å in a flexible network, if its bonds match), and the main spins and their couplings within 15%, in HSE06 or on a mesh if one was run. Spins and tensors are averaged over it, since the supercell and its k-point often have less symmetry than the defect. Where they split like nuclei by more than that, the group found is too low. A shell is the nuclei of one element that lie about as far from the defect's middle and whose principal values match within about 5% of the largest, by symmetry or by chance. Its values are their mean, and its place, neighbours and axis are those of one of them. Only the defect's own atoms, those with the most spin and the most strongly coupled are given, and none that lies nearly as close to the defect's image in the next cell. The values are for one frozen structure, whose spin can be gathered on fewer atoms than ESR finds. A real centre that hops or tunnels between like distortions shows their average, and one on another of the host's sites may differ.", "approximate_point_group": "Cs", "shells": [{"nucleus": "⁵⁷Fe", "count": 1, "role": "the defect's own and the one with the most spin in HSE06", "place_Å": "0.00 0.00 0.00", "neighbours": "3 N at 1.93 to 2.08 Å and 6 Ga at 2.31 to 2.60 Å", "spin_on_each_atom": {"HSE06": 3.417, "DD-PBE0": 3.357, "r²SCAN": 3.293, "PBEsol": 3.121, "PBEsol on the mesh": 3.122}, "spin_in_its_sphere_in_HSE06": {"s": 0.017, "p": 0.035, "d": 3.33}, "isotropic_a_MHz": {"HSE06": -15.3, "DD-PBE0": -14.7, "r²SCAN": -11.0, "PBEsol": -12.3, "PBEsol on the mesh": -12.2}, "core's_part_of_a_in_HSE06_MHz": -27.9, "axial_b_MHz": {"HSE06": 5.16, "DD-PBE0": 5.02, "r²SCAN": 4.51, "PBEsol": 4.34, "PBEsol on the mesh": 4.36}, "principal_values_in_HSE06_MHz": [-22.8, -18.1, -4.98], "axis_of_b_in_HSE06": "0.74 -0.43 -0.51"}, {"nucleus": "⁶⁹Ga", "count": 1, "place_Å": "-1.65 0.96 -1.30", "from_the_nearest_atom_with_the_most_spin_Å": 2.31, "neighbours": "4 N at 1.84 to 2.20 Å and 1 Fe at 2.31 Å", "spin_on_each_atom": {"HSE06": -0.007, "DD-PBE0": -0.006, "r²SCAN": -0.008, "PBEsol": -0.002, "PBEsol on the mesh": -0.002}, "spin_in_its_sphere_in_HSE06": {"s": -0.006, "p": -0.008, "d": 0.003}, "isotropic_a_MHz": {"HSE06": -27.1, "DD-PBE0": -27.5, "r²SCAN": -31.1, "PBEsol": -31.2, "PBEsol on the mesh": -30.5}, "axial_b_MHz": {"HSE06": 0.51, "DD-PBE0": 0.47, "r²SCAN": 0.41, "PBEsol": 0.22, "PBEsol on the mesh": 0.24}, "principal_values_in_HSE06_MHz": [-28.0, -27.1, -26.1], "quadrupole_coupling_eQVzz/h_MHz": {"HSE06": -56.6, "DD-PBE0": -56.6, "r²SCAN": -56.8, "PBEsol": -56.2, "PBEsol on the mesh": -56.2}, "η_in_HSE06": 0.82}, {"nucleus": "⁶⁹Ga", "count": 2, "place_Å": "3.30 1.80 1.53", "from_the_nearest_atom_with_the_most_spin_Å": 4.06, "neighbours": "4 N at 1.93 to 1.98 Å", "spin_on_each_atom": {"HSE06": 0.012, "DD-PBE0": 0.013, "r²SCAN": 0.014, "PBEsol": 0.016, "PBEsol on the mesh": 0.016}, "spin_in_its_sphere_in_HSE06": {"s": 0.004, "p": 0.008, "d": 0.001}, "isotropic_a_MHz": {"HSE06": 20.7, "DD-PBE0": 22.1, "r²SCAN": 26.0, "PBEsol": 28.2, "PBEsol on the mesh": 27.2}, "axial_b_MHz": {"HSE06": 1.61, "DD-PBE0": 1.72, "r²SCAN": 1.85, "PBEsol": 2.06, "PBEsol on the mesh": 2.07}, "principal_values_in_HSE06_MHz": [23.9, 19.1, 19.0], "axis_of_b_in_HSE06": "0.82 0.47 0.32", "quadrupole_coupling_eQVzz/h_MHz": {"HSE06": 17.3, "DD-PBE0": 17.3, "r²SCAN": 16.8, "PBEsol": 17.1, "PBEsol on the mesh": 17.1}, "η_in_HSE06": 0.16}, {"nucleus": "⁶⁹Ga", "count": 1, "place_Å": "-3.11 1.80 1.53", "from_the_nearest_atom_with_the_most_spin_Å": 3.91, "neighbours": "4 N at 1.93 to 1.99 Å", "spin_on_each_atom": {"HSE06": 0.015, "DD-PBE0": 0.016, "r²SCAN": 0.017, "PBEsol": 0.02, "PBEsol on the mesh": 0.02}, "spin_in_its_sphere_in_HSE06": {"s": 0.004, "p": 0.007, "d": 0.003}, "isotropic_a_MHz": {"HSE06": 18.6, "DD-PBE0": 19.8, "r²SCAN": 23.1, "PBEsol": 24.7, "PBEsol on the mesh": 23.6}, "axial_b_MHz": {"HSE06": 1.69, "DD-PBE0": 1.82, "r²SCAN": 2.0, "PBEsol": 2.12, "PBEsol on the mesh": 2.12}, "principal_values_in_HSE06_MHz": [22.0, 16.9, 16.9], "axis_of_b_in_HSE06": "0.83 -0.48 -0.30", "quadrupole_coupling_eQVzz/h_MHz": {"HSE06": 19.2, "DD-PBE0": 19.3, "r²SCAN": 19.0, "PBEsol": 19.3, "PBEsol on the mesh": 19.3}, "η_in_HSE06": 0.14}, {"nucleus": "⁶⁹Ga", "count": 2, "place_Å": "1.85 0.95 -1.19", "from_the_nearest_atom_with_the_most_spin_Å": 2.4, "neighbours": "4 N at 1.85 to 2.07 Å and 1 Fe at 2.40 Å", "spin_on_each_atom": {"HSE06": -0.002, "DD-PBE0": -0.001, "r²SCAN": -0.001, "PBEsol": 0.004, "PBEsol on the mesh": 0.004}, "spin_in_its_sphere_in_HSE06": {"s": -0.004, "p": -0.005, "d": 0.005}, "isotropic_a_MHz": {"HSE06": -20.0, "DD-PBE0": -19.5, "r²SCAN": -19.5, "PBEsol": -16.5, "PBEsol on the mesh": -16.5}, "axial_b_MHz": {"HSE06": 0.97, "DD-PBE0": 0.97, "r²SCAN": 0.97, "PBEsol": 1.02, "PBEsol on the mesh": 1.03}, "principal_values_in_HSE06_MHz": [-21.2, -20.7, -18.1], "axis_of_b_in_HSE06": "0.68 0.37 -0.64", "quadrupole_coupling_eQVzz/h_MHz": {"HSE06": -46.5, "DD-PBE0": -46.3, "r²SCAN": -46.1, "PBEsol": -45.7, "PBEsol on the mesh": -45.8}, "η_in_HSE06": 0.4}, {"nucleus": "⁶⁹Ga", "count": 2, "place_Å": "0.12 1.92 1.64", "from_the_nearest_atom_with_the_most_spin_Å": 2.52, "neighbours": "4 N at 1.89 to 2.06 Å and 1 Fe at 2.52 Å", "spin_on_each_atom": {"HSE06": -0.002, "DD-PBE0": -0.001, "r²SCAN": -0.001, "PBEsol": 0.005, "PBEsol on the mesh": 0.006}, "spin_in_its_sphere_in_HSE06": {"s": -0.003, "p": -0.007, "d": 0.007}, "isotropic_a_MHz": {"HSE06": -9.76, "DD-PBE0": -8.72, "r²SCAN": -10.6, "PBEsol": -4.65, "PBEsol on the mesh": -4.28}, "axial_b_MHz": {"HSE06": 0.64, "DD-PBE0": 0.72, "r²SCAN": 0.74, "PBEsol": 0.97, "PBEsol on the mesh": 0.96}, "principal_values_in_HSE06_MHz": [-11.0, -9.79, -8.47], "quadrupole_coupling_eQVzz/h_MHz": {"HSE06": 34.3, "DD-PBE0": 34.2, "r²SCAN": 33.7, "PBEsol": 33.3, "PBEsol on the mesh": 33.2}, "η_in_HSE06": 0.97}, {"nucleus": "¹⁴N", "count": 2, "place_Å": "0.11 1.77 -1.69", "from_the_nearest_atom_with_the_most_spin_Å": 2.45, "neighbours": "4 Ga at 1.97 to 2.00 Å", "spin_on_each_atom": {"HSE06": 0.048, "DD-PBE0": 0.05, "r²SCAN": 0.053, "PBEsol": 0.062, "PBEsol on the mesh": 0.063}, "spin_in_its_sphere_in_HSE06": {"s": 0.006, "p": 0.032}, "isotropic_a_MHz": {"HSE06": 4.18, "DD-PBE0": 4.28, "r²SCAN": 4.83, "PBEsol": 4.66, "PBEsol on the mesh": 4.72}, "core's_part_of_a_in_HSE06_MHz": -0.56, "axial_b_MHz": {"HSE06": 0.83, "DD-PBE0": 0.85, "r²SCAN": 0.89, "PBEsol": 0.92, "PBEsol on the mesh": 0.93}, "principal_values_in_HSE06_MHz": [5.83, 3.48, 3.23], "axis_of_b_in_HSE06": "-0.02 0.72 -0.70", "quadrupole_coupling_eQVzz/h_MHz": {"HSE06": -0.59, "DD-PBE0": -0.59, "r²SCAN": -0.57, "PBEsol": -0.56, "PBEsol on the mesh": -0.56}, "η_in_HSE06": 0.51}, {"nucleus": "¹⁴N", "count": 1, "place_Å": "-1.48 0.86 0.88", "from_the_nearest_atom_with_the_most_spin_Å": 1.93, "neighbours": "1 Fe at 1.93 Å and 4 Ga at 1.99 to 2.20 Å", "spin_on_each_atom": {"HSE06": 0.177, "DD-PBE0": 0.191, "r²SCAN": 0.209, "PBEsol": 0.234, "PBEsol on the mesh": 0.233}, "spin_in_its_sphere_in_HSE06": {"s": 0.008, "p": 0.111}, "isotropic_a_MHz": {"HSE06": 4.54, "DD-PBE0": 4.44, "r²SCAN": 6.58, "PBEsol": 4.01, "PBEsol on the mesh": 4.03}, "core's_part_of_a_in_HSE06_MHz": -2.17, "axial_b_MHz": {"HSE06": 0.17, "DD-PBE0": 0.19, "r²SCAN": 0.16, "PBEsol": 0.26, "PBEsol on the mesh": 0.25}, "principal_values_in_HSE06_MHz": [4.89, 4.53, 4.21], "quadrupole_coupling_eQVzz/h_MHz": {"HSE06": -0.29, "DD-PBE0": -0.27, "r²SCAN": -0.25, "PBEsol": -0.23, "PBEsol on the mesh": -0.22}, "η_in_HSE06": 0.37}], "agreement_between_methods": {"about": "Each is against HSE06. The overlap is 1 − Σ|s − s′|/Σ(|s| + |s′|) over all atoms, and is 1 where their spins are the same. The counts and the mean are over the shells above that have a principal value of 5 MHz or more in HSE06, and the mean is of the changes' sizes, in the principal value whose axis lies nearest to that of HSE06's largest.", "DD-PBE0": {"overlap_of_the_atoms'_spins": 0.99, "shells_with_the_same_sign_of_a": "7 of 7", "same_strongest_shell": true, "mean_change_in_the_largest_principal_value_percent": 5}, "r²SCAN": {"overlap_of_the_atoms'_spins": 0.97, "shells_with_the_same_sign_of_a": "7 of 7", "same_strongest_shell": true, "mean_change_in_the_largest_principal_value_percent": 15}, "PBEsol": {"overlap_of_the_atoms'_spins": 0.93, "shells_with_the_same_sign_of_a": "7 of 7", "same_strongest_shell": true, "mean_change_in_the_largest_principal_value_percent": 24}}, "host_crystal": {"space_group": "P6_3mc", "primitive_cell_Å": ["3.1839 0.0000 0.0000", "-1.5920 2.7574 0.0000", "0.0000 0.0000 5.1846"], "supercell_matrix": [[3, -1, 1], [-2, -3, 2], [1, -2, -2]], "nearest_image_Å": 12.6}, "run_times": ["a rough start in PBEsol or PBEsol+U, an HSE06 relaxation, and the couplings in HSE06 and then in the three other methods, and in PBEsol on a mesh, in VASP (157 atoms): 6,238 s on 32 vCPUs (AMD EPYC)."]}